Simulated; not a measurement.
{"formula": "KNbO3", "space_group": "R3m", "property": "Seebeck coefficient against doping and temperature", "of": {"carriers": "holes"}, "method": {"name": "Boltzmann equation at a constant relaxation time, on r²SCAN's bands with spin–orbit coupling", "program": "The DFT code and BoltzTraP2 26.3.1", "known_error": "In our only tests with gaps over 1 eV in r²SCAN, on three oxides and TiCoSb, whose gaps reach 2.2 eV, it fell short of all 14 measured coefficients, typically by a third."}, "notes": ["BoltzTraP2 interpolated the bands from 324 k-points that symmetry leaves distinct, and misses further points near the edges by about 2 meV.", "Each mass is that of one parabolic band with as many holes and the same conductivity or Seebeck coefficient.", "The values without an axis are for grains of all orientations side by side.", "While one sign of carrier conducts, the coefficient depends on how the relaxation time changes with energy, and not on its length. The second set of values has scattering in proportion to the density of states, which in doped crystals missed measurements by more, nearly always falling short, and sometimes had the wrong sign.", "Doping only moves the Fermi level in the static crystal's bands, which is crude at 10²¹ per cm³. Phonon drag and polarons are left out, and whether the crystal can be so doped or so heated isn't calculated.", "The remaining notes are on the crystal's structure and ground state.", "The gap in r²SCAN is typically 20 to 30% too narrow, by our tests."], "caution": "Some of these results are doubtful; see the notes after them.", "values": {"net_doping_per_cm3": [1e+18, 1e+19, 1e+20, 1e+21], "seebeck_coefficient_microvolt_per_K": {"300 K": [752, 554, 357, 166], "600 K": [819, 621, 423, 226], "900 K": [855, 657, 458, 260]}, "seebeck_coefficient_with_scattering_by_density_of_states_microvolt_per_K": {"300 K": [678, 481, 294, 147], "600 K": [796, 598, 401, 213], "900 K": [842, 644, 446, 250]}, "seebeck_coefficient_by_axis_microvolt_per_K": {"a": {"300 K": [752, 554, 357, 167], "600 K": [820, 621, 423, 226], "900 K": [855, 657, 458, 260]}, "c": {"300 K": [753, 555, 357, 166], "600 K": [819, 621, 422, 225], "900 K": [855, 656, 458, 260]}}, "conductivity_over_relaxation_time_1e18_per_ohm_m_s": {"300 K": [0.014, 0.14, 1.4, 14], "600 K": [0.014, 0.14, 1.4, 14], "900 K": [0.014, 0.14, 1.4, 14]}, "conductivity_over_relaxation_time_by_axis_1e18_per_ohm_m_s": {"a": {"300 K": [0.014, 0.14, 1.4, 14], "600 K": [0.014, 0.14, 1.4, 14], "900 K": [0.014, 0.14, 1.4, 13]}, "c": {"300 K": [0.014, 0.14, 1.4, 14], "600 K": [0.014, 0.14, 1.4, 14], "900 K": [0.014, 0.14, 1.4, 14]}}, "fermi_level_below_the_valence_band_top_eV": {"300 K": [-0.15, -0.09, -0.03, 0.05], "600 K": [-0.36, -0.24, -0.12, 0.01], "900 K": [-0.59, -0.41, -0.23, -0.04]}, "conductivity_mass_in_electron_masses": {"300 K": [2.0, 2.0, 2.0, 2.0], "600 K": [2.0, 2.0, 2.0, 2.0], "900 K": [2.1, 2.1, 2.1, 2.1]}, "seebeck_mass_in_electron_masses": {"300 K": [7.4, 7.4, 7.4, 7.1], "600 K": [6.2, 6.2, 6.2, 6.0], "900 K": [5.5, 5.5, 5.5, 5.3]}, "highest_power_factor_over_relaxation_time_1e10_W_per_m_K2_s": {"300 K": 39, "600 K": 70, "900 K": 91}, "doping_at_that_power_factor_per_cm3": {"300 K": 1e+21, "600 K": 1e+21, "900 K": 1e+21}, "seebeck_coefficient_at_that_power_factor_microvolt_per_K": {"300 K": 166, "600 K": 226, "900 K": 260}, "gap_of_these_bands_eV": 2.71}, "structure": {"cell": {"a": 5.68, "c": 6.985}, "sites": [["K", "3a", 0, 0, 0], ["Nb", "3a", 0, 0, 0.4877], ["O", "9b", 0.1656, 0.8344, 0.3499]], "relaxed_in": "r²SCAN", "starting_structure": "a calculated one from the Materials Project"}, "ground_state": {"method": "r²SCAN", "program": "dft", "energy_above_hull_meV_per_atom": 0, "magnetic_order": "none"}, "notes_on_the_results": {"notes": ["The bands have a gap of 2.71 eV, against a gap of 2.74 eV without spin–orbit coupling.", "Within 0.3 eV of their top, the valence bands have maxima at the zone-boundary point k = (0, 0, 1.5) (one valley) and at the zone-boundary point k = (0, 0, 1.5) (one valley, shared by 2 bands, 0.02 eV lower). Here k is in the reciprocal axes of the conventional cell. Valleys with a barrier of under 15 meV between them count as one.", "The highest power factor is sought among the dopings of 10¹⁷ to 10²¹ per cm³ that give the coefficient the carriers' own sign, and leave the Fermi level within 0.5 eV of the gap. At 300, 600 and 900 K it is still rising at one of those limits."]}, "run_times": {"this_property": ["r²SCAN+SOC single point with band energies, 2 runs (5 atoms, 128 k-points): 4 s (bands at 3 k-points) and 7 s (bands at 85 k-points) on 4 vCPUs (AMD EPYC).", "r²SCAN+SOC single point with band energies (5 atoms, 128 k-points, bands at 276 k-points): 7 s on 16 vCPUs (AMD EPYC).", "BoltzTraP2, band interpolation and Boltzmann transport (5 atoms, 12 bands, 324 irreducible k-points): 11 s on 4 vCPUs (Intel Xeon).", "BoltzTraP2, band interpolation and search for valleys (5 atoms, 12 bands, 324 irreducible k-points): 7 s on 4 vCPUs (Intel Xeon).", "Together these used 3.8 vCPU-minutes."]}}